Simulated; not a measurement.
{"material": "amorphous In₅₇Hf₂₅Al₁₈ oxide", "nominal_atomic_percent": {"Al": 6.86, "Hf": 9.52, "In": 21.71, "O": 61.9}, "how_its_cells_were_made": "The learned potential PET-MAD-S 1.6 cooled 6 melts of about 99 atoms (starting temperature 4000 to 4200 K) at 87 to 93 K/ps, with its pressure corrected to DFT's, to 45% of their starting temperature, and then to 300 K in a few ps. VASP, in r²SCAN+rVV10 without spin, then relaxed each glass's atoms and volume at 0 K. Springs kept the hot anions from pairing. So fast a quench leaves more disorder than a real glass has, and the composition may really crystallise or unmix.", "cell": "Number 6 of 6. One cell's values scatter about the glass's.", "atoms_in_the_cell": {"Al": 7, "Hf": 9, "In": 23, "O": 63}, "structure": {"method": "A learned potential's quench, last relaxed in r²SCAN+rVV10 by our DFT code.", "cubic_cell_side_angstrom": 10.944, "positions_angstrom": {"Al": [[0.77, 2.06, 3.77], [2.62, 0.14, 4.29], [6.47, 10.7, 10.36], [8.05, 9.16, 3.95], [6.49, 2.73, 1.42], [0.88, 6.22, 7.04], [8.61, 1.83, 0.11]], "Hf": [[9.56, 3.46, 2.33], [9.59, 4.35, 6.53], [10.02, 10.22, 9.72], [8.08, 1.75, 4.65], [10.22, 5.41, 9.98], [7.66, 7.87, 10.13], [1.19, 7.93, 9.61], [7.11, 4.84, 4.46], [2.2, 10.91, 7.63]], "In": [[3.92, 2.04, 10.0], [6.52, 9.73, 6.96], [8.23, 1.23, 7.89], [6.2, 6.49, 7.1], [0.58, 2.58, 9.61], [5.32, 10.87, 2.83], [1.48, 4.92, 1.61], [5.44, 2.23, 6.84], [4.67, 5.24, 1.27], [3.24, 5.42, 9.03], [3.27, 5.44, 4.92], [7.51, 6.16, 1.72], [5.39, 7.6, 4.11], [9.97, 10.89, 2.53], [1.89, 10.79, 1.02], [2.79, 8.0, 2.4], [6.76, 4.42, 9.69], [4.07, 9.13, 10.0], [3.08, 8.25, 6.54], [4.31, 2.73, 3.96], [10.36, 7.49, 1.94], [2.11, 2.99, 6.83], [9.48, 8.33, 7.1]], "O": [[6.31, 2.98, 4.94], [6.28, 6.17, 0.05], [8.53, 7.79, 0.97], [9.45, 10.36, 7.75], [7.77, 2.54, 2.77], [9.04, 2.38, 6.38], [9.71, 8.92, 3.3], [9.56, 1.37, 9.64], [0.6, 3.54, 2.87], [3.9, 3.55, 5.91], [7.04, 1.13, 0.45], [6.8, 2.8, 8.34], [1.22, 0.5, 2.99], [5.37, 5.74, 5.18], [10.08, 6.4, 6.64], [5.12, 1.86, 2.23], [2.03, 1.54, 10.83], [0.73, 4.49, 6.23], [1.21, 6.71, 2.71], [8.11, 10.94, 3.65], [8.04, 3.48, 0.4], [10.84, 10.01, 0.75], [8.03, 8.88, 5.67], [3.22, 7.56, 4.51], [10.06, 3.97, 8.52], [8.35, 5.9, 9.58], [9.95, 8.18, 9.31], [5.99, 8.93, 10.57], [3.28, 10.05, 2.78], [9.86, 1.66, 1.3], [9.01, 4.11, 4.4], [6.87, 0.73, 6.1], [7.69, 5.16, 6.41], [6.54, 0.06, 8.61], [8.19, 9.94, 10.38], [0.36, 6.81, 0.17], [4.63, 7.11, 2.19], [5.25, 5.3, 8.46], [2.42, 8.83, 0.4], [2.52, 3.5, 8.92], [3.71, 1.42, 7.82], [0.06, 3.95, 0.22], [1.03, 8.06, 7.35], [9.49, 5.43, 1.87], [5.29, 3.39, 0.05], [10.04, 1.72, 3.94], [0.94, 1.54, 7.81], [0.89, 5.96, 8.83], [6.36, 9.21, 3.29], [3.77, 9.7, 8.0], [2.19, 10.18, 5.76], [4.32, 0.7, 4.55], [6.26, 4.48, 2.43], [3.34, 4.43, 3.07], [2.71, 6.1, 6.82], [7.35, 7.99, 8.07], [2.94, 5.26, 0.22], [7.42, 6.78, 3.72], [4.62, 0.16, 10.69], [2.03, 1.87, 4.92], [1.17, 10.02, 9.21], [3.11, 7.46, 9.19], [5.25, 8.24, 6.22]]}}, "density": {"method": "The volume that VASP's r²SCAN+rVV10 gave after the learned potential's quench.", "known_error": "It was 4% from the measured density (root mean square) in 45 oxide glasses and dense films.", "g_per_cm3": 6.9}, "thermal_conductivity": {"method": "Calculated by the harmonic theory of Allen and Feldman, in r²SCAN+rVV10 without spin, by our plane-wave PAW DFT code. That relaxed the cell's atoms again at its volume, to 0.003 eV/Å, and found its force constants by perturbation theory, at 500 eV and Γ. They were interpolated to 4×4×4 wavevectors, with the long-ranged forces of the Born charges. A mode's diffusivity sums its couplings to the others by the heat flux, and we gave that sum's delta function a Gaussian's standard deviation of 1.1 meV, which is four spacings of the lower half of the modes. The modes have Bose–Einstein statistics, and the structure is frozen at every temperature. Anharmonicity, the long free paths of sound waves, any electrons' heat and a film's interfaces are left out.", "known_error": "It usually reads low, and it failed its check on films. For about 55 bulk oxide glasses at room temperature, it gave a median 0.8 of the measured value, and 0.65 to 1.1 for eight in ten. About a quarter of those were measured as diffusivities, which we multiplied by our own heat capacities. For 19 oxide and nitride films the median was 0.8 too, but that range was 0.5 to 1.6, and it predicted the changes between one laboratory's films no better than assuming none. In–Zn and In–Ga–Zn oxides read 0.45 to 0.75, and no oxide of Hf or Zr could be checked. Other temperatures are nearly unchecked, and the cold values can be much lower still, as Si₃N₄'s was at 100 K.", "cautions": ["Some of these results are doubtful; see the notes after them."], "at_300_k_w_per_m_k": 0.732, "along_x_y_and_z_at_300_k_w_per_m_k": [0.707, 0.793, 0.695], "by_temperature_w_per_m_k": {"100 K": 0.379, "150 K": 0.512, "200 K": 0.612, "250 K": 0.682, "300 K": 0.732, "400 K": 0.792, "500 K": 0.825, "600 K": 0.845}, "notes_on_the_results": {"cautions": ["In this cell, some interpolated modes away from Γ are imaginary, and are left out."]}}, "dielectric_response": {"method": "Perturbation theory in r²SCAN+rVV10 by our DFT code, on a shifted 2×2×2 mesh, with the ions' part from the harmonic modes at Γ. One soft mode can dominate that part in a cell.", "known_error": "These weren't themselves checked against measurements. In 356 oxide cells both constants were a median 2% above those of a method in VASP, whose static constant erred by about 25% against measured oxides. That one was 1.6 to 1.8 times too high for five of nine films with much La or Zr, and only 0.4 to 0.6 of the four highest measured constants, those of Nb₂O₅, SrTa₂O₆, LaLuO₃ and a bismuth borate.", "electronic_dielectric_constant": 4.07, "static_dielectric_constant": 16.1, "mean_born_charges_e": {"Al": 2.88, "Hf": 4.8, "In": 3.26, "O": -2.19}}, "run_times": ["r²SCAN+rVV10 relaxation, perturbation theory with a field and Allen–Feldman sums in our DFT code (102 atoms): 728 s on 16 vCPUs (AMD EPYC)."]}